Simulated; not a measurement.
{"formula": "HfAu3", "space_group": "Pmmn", "property": "relaxed structure and ground state", "method": {"name": "rVV10", "program": "VASP 6.6.1", "in_general": "The crystal is relaxed with density functional theory in VASP, a plane-wave PAW code, using rVV10, a nonlocal van der Waals functional, with spin. DFT starts from a learned potential's guess (PET-MAD or PET-OMat) where that lies near the starting structure, and from the starting structure too where the guess goes far. A few collinear magnetic orders are tried wherever a moment survives, and the relaxation keeps the starting symmetry unless such an order lowers it. All this is at 0 K, for perfectly ordered crystals, without zero-point energy, spin–orbit coupling or a Hubbard U. VASP gives the energies, forces and stresses, and our own optimiser moves the atoms and the cell, with the stress corrected for the finite cutoff."}, "values": {"volume_Å3_per_atom": 18.86, "density_g_per_cm3": 16.94, "formation_energy_eV_per_atom": -0.459, "band_gap_eV": 0.0, "magnetic_order": "none"}, "structure": {"origin_choice": 2, "cell": {"a": 4.89, "b": 6.172, "c": 4.999}, "sites": [["Hf", "2a", 0.25, 0.25, 0.1629], ["Au", "2b", 0.25, 0.75, 0.1558], ["Au", "4e", 0.25, 0.5007, 0.6657]], "relaxed_in": "rVV10", "starting_structure": "a calculated one from the Materials Project", "before_relaxation": {"space_group": "Pmmn", "origin_choice": 2, "cell": {"a": 4.835, "b": 6.029, "c": 4.912}, "sites": [["Hf", "2a", 0.25, 0.25, 0.1597], ["Au", "2b", 0.25, 0.75, 0.1541], ["Au", "4e", 0.25, 0.5019, 0.6632]]}}, "notes_on_the_results": {"notes": ["Relaxed HfAu₃: space group Pmmn, 8 atoms in the primitive cell, 18.86 Å³ per atom, 16.94 g/cm³", "Neighbours: Hf has 12 Au at 2.92 to 3.09 Å [anticuboctahedron]. Au1 has 8 Au (2 at 2.89, 2 at 2.98 and 4 at 3.03 Å) and 4 Hf (2 at 2.92 and 2 at 3.09 Å) [anticuboctahedron]. Au2 has 8 Au at 2.89 to 3.10 Å and 4 Hf (1 at 2.93, 1 at 2.95 and 2 at 3.01 Å) [anticuboctahedron].", "Formation energy: −0.459 eV per atom, from hcp Hf (space group P6_3/mmc) and fcc Au (space group Fm-3m).", "Magnetism: no moments. No lower state came from starting with parallel spins.", "Band gap (rVV10): none, so it is a metal. The density of states at the Fermi level, averaged over about 0.1 eV, is 0.46 per eV per atom."]}, "run_times": {"this_calculation": ["VASP, rVV10 single point, 4 runs (8 atoms): from 57 s (36 k-points, spin-polarised, light settings) to 2.1 min (150 k-points, spin-polarised, light settings) on 16 vCPUs, summing to 5.9 min.", "The learned potential PET-OMat, finite-difference Hessian to precondition DFT's relaxation, 2 runs (8 atoms): 11 to 13 s each on 4 vCPUs (AMD EPYC).", "VASP, rVV10 relaxation, 2 runs (8 atoms): 4.4 min (150 k-points, 3 steps) and 9.7 min (300 k-points, 5 steps) on 16 vCPUs.", "VASP, rVV10 single point with band energies (8 atoms, 300 k-points, bands at 170 k-points): 4.0 min on 16 vCPUs (Intel Xeon).", "Together these used 6.4 vCPU-hours."]}}